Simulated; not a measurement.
{"formula": "C9H7N7", "space_group": "Pc", "property": "band gap under pressure", "method": {"name": "r²SCAN+rVV10, from cells of slightly less and more volume with the shape and atoms relaxed, at 0 K", "program": "dft", "known_error": "In our tests of r²SCAN on nine mostly stiff crystals without moments, the gap's dE/d ln V was on average 1.0 eV from the measured one and its dE/dP 7 meV per GPa, though a soft crystal's error per GPa can be many times that."}, "notes": ["Its molecules, chains or layers are only weakly bound to one another, so the modulus, and any slope per GPa, is rough.", "The remaining notes are on the crystal's structure and ground state.", "In a crystal of molecules, the gap in r²SCAN+rVV10 was typically 35 to 45% narrower than by G₀W₀ in our tests."], "caution": "Some of these results are doubtful; see the notes after them.", "structure": {"cell": {"a": 3.6, "b": 7.729, "c": 15.44, "beta": 92.56}, "sites": [["C", "2a", 0, 0.0001, 0], ["C", "2a", 0.1065, 0.1382, 0.9424], ["C", "2a", 0.1165, 0.3096, 0.9713], ["C", "2a", 0.209, 0.0995, 0.8584], ["C", "2a", 0.2331, 0.4396, 0.9174], ["C", "2a", 0.3277, 0.2288, 0.804], ["C", "2a", 0.34, 0.3983, 0.8342], ["C", "2a", 0.4691, 0.4556, 0.193], ["C", "2a", 0.6233, 0.314, 0.3101], ["H", "2a", 0.0334, 0.3429, 0.0358], ["H", "2a", 0.1946, 0.0321, 0.3347], ["H", "2a", 0.2372, 0.4277, 0.4399], ["H", "2a", 0.4188, 0.1961, 0.7401], ["H", "2a", 0.3595, 0.4453, 0.6496], ["H", "2a", 0.6706, 0.282, 0.3777], ["H", "2a", 0.7488, 0.1333, 0.1057], ["N", "2a", 0.0543, 0.1682, 0.4886], ["N", "2a", 0.4682, 0.4661, 0.2812], ["N", "2a", 0.6139, 0.3074, 0.1706], ["N", "2a", 0.7142, 0.2177, 0.2451], ["N", "2a", 0.7954, 0.1353, 0.6123], ["N", "2a", 0.8416, 0.0206, 0.0765], ["N", "2a", 0.9245, 0.2472, 0.5591]], "relaxed_in": "r²SCAN+rVV10", "starting_structure": "a measured one from the Crystallography Open Database"}, "values": {"gap_slope_with_pressure_meV_per_GPa": null, "gap_slope_with_log_volume_eV": null, "least_direct_gap_slope_with_log_volume_eV": 0.59, "hydrostatic_bulk_modulus_GPa": 16.6}, "ground_state": {"method": "r²SCAN+rVV10", "program": "dft", "energy_above_hull_meV_per_atom": 274, "band_gap_eV": 3.55, "magnetic_order": "none"}, "notes_on_the_results": {"notes": ["With 2% less and more volume (steps of 0.02 in ln V), and the shape and atoms relaxed, the pressure changes by +0.36 and −0.30 GPa, which is a bulk modulus of 16.6 GPa. Each 1% of volume changes a by 0.62%, b by 0.21% and c by 0.16%, and the angles too.", "The r²SCAN+rVV10 gap changes by −63 meV when squeezed and by +51 meV when stretched. Those make no single slope, as the top of the valence bands moves to another k-point when stretched. The squeezed side alone gives a dE/d ln V of 3.14 eV and the stretched side 2.56, and neither counts as a result.", "The least direct gap changes by −12 meV when squeezed and by +11 meV when stretched, so its dE/d ln V is 0.59 eV and its dE/dP is −35.4 meV per GPa.", "A slope of under 1 eV in the volume is within the method's error, so even its sign is unsure.", "The remaining notes are on the crystal's structure and ground state.", "Its volume ends 5% smaller than in the measured structure from which it began. The calculation leaves out thermal and zero-point expansion."]}, "run_times": {"this_property": ["r²SCAN+rVV10 relaxation in a fixed cell, 9 runs (46 atoms, 96 k-points): from 21 s (4 steps) to 2.2 min (9 steps) on 16 vCPUs, summing to 11 min.", "r²SCAN+rVV10 single point with band energies, 3 runs (46 atoms, 24 k-points): from 8 s (bands at 37 k-points) to 16 s (bands at 36 k-points) on 16 vCPUs, summing to 40 s.", "Together these used 3.1 vCPU-hours."]}}